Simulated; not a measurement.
{"formula": "Ba2Ag15Sn2", "space_group": "R-3m", "property": "orbital make-up of the electronic states", "method": {"name": "r²SCAN, with Löwdin's projections of the states", "program": "our DFT code", "known_error": "In our tests on 61 crystals, our DFT code and VASP agreed within 0.05 eV on a centre and 1 point on a share nine times in ten, but another choice of orbitals often changes a share by 10 to 60% of itself, and typically moves a centre by 0.1 eV, or by 0.3 for an early metal's d and 0.7 for a metal's p."}, "notes": ["Our DFT code projects the states on free atoms' orbitals, made orthogonal by Löwdin's method, and our own script averages over energy, so counts and shares are approximate.", "A shell's centre is the mean energy of the middle 80% of its filled states, over all its element's atoms, and its marks are the means around their 10% and 90% points. Its count includes its share of the bonds, so a formally empty shell has one too.", "Energies are from the Fermi level, and states are counted down to −12 eV, or −17 for Ba 5p, Sn 5s and Sn 5p. A shell may have gaps between its marks, so its centre is a mean and needn't be a level. Weight in a distant band can pull a mark far out, and the centre too.", "Densities of states are of both spins, and are converged to about 5%, except beside narrow peaks and in dips. Those at the Fermi level are averaged over about 0.1 eV, so beside a steep edge they take in its tail.", "The empty d shell of Ba is projected on for the shares, and not for the counts.", "The d shell of Ba is wide enough to take in part of the neighbours' states, so its weight at the Fermi level can be too high.", "These states are calculated without spin–orbit coupling, which would split Ba 5p and Sn 5p."], "caution": "Some of these results are doubtful; see the notes after them.", "values": {"filled_shells": {"Ba 5p": {"electrons_per_atom": 6.0, "centre_eV": -13.9, "lower_mark_eV": -14.0, "upper_mark_eV": -13.7}, "Ag 4d": {"electrons_per_atom": 9.9, "centre_eV": -4.78, "lower_mark_eV": -5.9, "upper_mark_eV": -3.6}, "Sn 5s": {"electrons_per_atom": 1.7, "centre_eV": -7.14, "lower_mark_eV": -9.4, "upper_mark_eV": -2.2}, "Sn 5p": {"electrons_per_atom": 3.1, "centre_eV": -3.02, "lower_mark_eV": -6.4, "upper_mark_eV": -0.4}}, "states_at_the_fermi_level_per_eV_per_atom": 0.38, "mean_states_per_eV_per_atom_in_ranges_from_the_fermi_level": {"−1.5 to 0 eV": 0.3, "−0.3 to 0 eV": 0.41, "0 to 0.3 eV": 0.31, "0 to 1.5 eV": 0.38}, "shares_at_the_fermi_level_percent": {"Ba 5d": 22, "Sn 5p": 17, "Ag 4d": 11, "Sn 5s": 1, "the rest": 49}, "states_at_the_fermi_level_per_eV_per_atom_of_its_element": {"Ba 5d": 0.8, "Ag 4d": 0.052, "Sn 5s": 0.036, "Sn 5p": 0.61}}, "structure": {"cell": {"a": 9.96, "c": 14.132}, "sites": [["Ba", "6c", 0, 0, 0.3468], ["Ag", "9d", 0.5, 0, 0.5], ["Ag", "18f", 0.3062, 0, 0], ["Ag", "18h", 0.1659, 0.8341, 0.1773], ["Sn", "6c", 0, 0, 0.1001]], "relaxed_in": "r²SCAN", "starting_structure": "a calculated one from the Alexandria database"}, "ground_state": {"method": "r²SCAN", "program": "our DFT code", "energy_above_hull_meV_per_atom": 79, "magnetic_order": "none"}, "notes_on_the_results": {"notes": ["Within 1.5 eV of the Fermi level the density of states, per eV and atom and averaged over about 0.1 eV, is highest (0.46) at +0.70 eV. Within 1.5 eV of the Fermi level it is lowest (0.20) at −1.30 eV.", "The rest of the states lies in shells that aren't named, such as most elements' outer s, or in no orbital, as between the atoms. At the Fermi level it is so large that the named shells are a poor description. Most metals' empty p shells aren't projected on, so their neighbours' counts and shares take in part of that weight."]}, "run_times": {"this_property": ["Our DFT code, r²SCAN single point with density of states, 2 runs (19 atoms, 5×5×5 k-mesh, 9×9×9 k-mesh for the density of states): 77 to 91 s each on 16 vCPUs (Intel Xeon).", "Of these, the runs added for the analysis of the shells (methods run: r²SCAN) used 21 vCPU-minutes.", "Of these, the runs added for the analysis of the Fermi level (methods run: r²SCAN) used 24 vCPU-minutes.", "A calculation may also rest on runs that weren't added for it."]}}